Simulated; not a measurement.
{"formula": "Li2GeO3", "space_group": "Cmc2_1", "property": "the optical frequencies, with the atoms that move in each", "method": {"name": "lattice dynamics at Γ, starting from the crystal as relaxed in PBE", "program": "our DFT code", "run_in": "PBE", "as_run": ["Our DFT code calculated the vibrations at Γ by perturbation theory in PBE, for the relaxed crystal."], "in_general": "The harmonic frequencies at the zone centre of the primitive cell are calculated in the ground state's own method and magnetic order, for a metal or an insulator. They leave out the longitudinal shift, anharmonicity and the rest of the zone, so they can't show that a crystal is stable. Against 15 or more crystals' measurements, r²SCAN's and HSE06's highest frequency was typically 2 or 3% off, more if soft. Our DFT code gives the force constants, or VASP the forces on displaced atoms, from which our own scripts take them. The scripts impose the crystal's symmetry and the acoustic sum rule, and find the modes."}, "notes": ["Our DFT code calculated the vibrations at Γ by perturbation theory in PBE, for the relaxed crystal."], "values": {"lowest_optical_vibration_at_Γ_in_cm⁻¹": 150, "highest_vibration_at_Γ_without_the_longitudinal_shift_in_cm⁻¹": 765}, "structure": {"cell": {"a": 9.692, "b": 5.528, "c": 4.931}, "sites": [["Li", "8b", 0.1756, 0.1567, 0], ["Ge", "4a", 0, 0.3215, 0.4876], ["O", "4a", 0, 0.3649, 0.8585], ["O", "8b", 0.1535, 0.1817, 0.3954]], "relaxed_in": "PBE", "starting_structure": "a measured one from the Crystallography Open Database"}, "notes_on_the_results": {"notes": ["Optical vibrations at Γ in cm⁻¹, each with the element that has the largest share of its kinetic energy: 150 (62% Ge), 165 (53% Ge), 226 (86% O), 238 (84% O), 242 (73% Ge), 250 (36% O), 276 (52% O), 284 (61% O), 291 (76% O), 308 (53% O), 320 (68% Li), 340 (88% Li), 340 (62% Li), 346 (60% O), 370 (74% O), 379 (64% O), 385 (71% O), 406 (73% Li), 422 (78% Li), 429 (85% Li), 461 (50% O), 461 (73% Li), 465 (47% Li), 468 (91% Li), 469 (91% Li), 476 (77% Li), 530 (79% O), 628 (94% O), 668 (88% O), 747 (97% O), 763 (79% O), 763 (79% O), 765 (91% O). In a polar crystal these are the transverse frequencies.", "Each element's frequency in cm⁻¹, if one of its atoms moved in every primitive cell, all in step, with the other atoms held, as a root mean square over sites and directions: Li 394, Ge 342 and O 483. The root mean square of all the frequencies at Γ, with the three acoustic ones as zero, is 433 cm⁻¹."]}, "run_times": {"this_calculation": ["Our DFT code, PBE DFPT Γ-point phonons with their ground state (12 atoms, 72 k-points): 76 s on 16 vCPUs (Intel Xeon)."]}}